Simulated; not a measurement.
{"series": "Capture at the levels of Ga_Al–v_O in α-Al₂O₃", "what_changes": "the charge", "about": "These values are gathered from the members' own records, and the series may have further members that aren't given here. A pair of members is compared in the methods that have both. The methods disagree on it if two put it in opposite orders, each by more than any stated margin, and it's otherwise too close to tell if one is within that margin. Signs are counted likewise. A percentage is null where the mean size is within the margin. Agreement between methods doesn't show that they're right.", "quantities": [{"quantity": "the level above the valence band, in eV", "methods_and_checks": ["DFT, in supercells of 120 to 224 sites, with the screened hybrid HSE06, r²SCAN with 1/ε∞ of exact exchange (DD-r²SCAN), the middle-range hybrid HISS and plain r²SCAN. Each has its own band edges and its own curves, along the line between the two charges' minima. A small v is a vacancy. HSE06's levels passed their lab check, missing 55 measured ones, mostly in Si, Ge and GaN, by 0.13 eV on average (10% of the gap), while HISS's and r²SCAN's failed it. HSE06's differences within a host missed by 0.14 eV, nearly their own mean size, its only three in oxides were about 0.4 eV too shallow, and no gate oxide or silicon nitride was checked."], "members": [{"member": "(+1/0)", "note": "+1 is never the stable charge.", "HSE06": 3.21, "DD-r²SCAN": 4.41, "HISS": 3.91, "r²SCAN": 2.43}, {"member": "(0/-1)", "note": "Its own record has further notes.", "HSE06": 7.17, "DD-r²SCAN": 8.27, "HISS": 7.9, "r²SCAN": 6.33}, {"member": "(-1/-2)", "note": "Its own record has further notes.", "HSE06": 7.3, "DD-r²SCAN": 8.48, "HISS": 7.99, "r²SCAN": 6.6}], "agreement": {"margin": 0.03, "all methods": {"on_each_member's_sign": {"agree": 3, "disagree": 0}, "on_each_pair's_order": {"agree": 3, "disagree": 0}}, "DD-r²SCAN against HSE06": {"on_each_member's_sign": {"agree": 3, "disagree": 0}, "on_each_pair's_order": {"agree": 3, "disagree": 0}, "mean_difference": 1.16, "mean_absolute_difference_as_percent_of_the_mean_size": 19.7, "mean_absolute_difference_in_changes_between_members_as_percent_of_their_mean_size": 2.4}, "HISS against HSE06": {"on_each_member's_sign": {"agree": 3, "disagree": 0}, "on_each_pair's_order": {"agree": 3, "disagree": 0}, "mean_difference": 0.707, "mean_absolute_difference_as_percent_of_the_mean_size": 12.0}, "r²SCAN against HSE06": {"on_each_member's_sign": {"agree": 3, "disagree": 0}, "on_each_pair's_order": {"agree": 3, "disagree": 0}, "mean_difference": -0.773, "mean_absolute_difference_as_percent_of_the_mean_size": 13.1, "mean_absolute_difference_in_changes_between_members_as_percent_of_their_mean_size": 3.4}}}, {"quantity": "the mean of the two charges' relaxation energies, in eV", "methods_and_checks": ["DFT, in supercells of 120 to 224 sites, with the screened hybrid HSE06, r²SCAN with 1/ε∞ of exact exchange (DD-r²SCAN), the middle-range hybrid HISS and plain r²SCAN. Each has its own band edges and its own curves, along the line between the two charges' minima. A small v is a vacancy. These missed their lab check: 20 in HSE06, mostly in GaN, were too large by 0.17 eV on average (53% of their mean), as an offset and not a factor, though changes within a host were good to 28%."], "members": [{"member": "(+1/0)", "note": "+1 is never the stable charge.", "HSE06": 1.81, "DD-r²SCAN": 1.92, "HISS": 1.96, "r²SCAN": 1.75}, {"member": "(0/-1)", "note": "Its own record has further notes.", "HSE06": 1.53, "DD-r²SCAN": 1.69, "HISS": 1.7, "r²SCAN": 1.5}, {"member": "(-1/-2)", "note": "Its own record has further notes.", "HSE06": 1.48, "DD-r²SCAN": 1.59, "HISS": 1.59, "r²SCAN": 1.46}], "agreement": {"margin": 0.03, "all methods": {"on_each_member's_sign": {"agree": 3, "disagree": 0}, "on_each_pair's_order": {"agree": 3, "disagree": 0}}, "DD-r²SCAN against HSE06": {"on_each_member's_sign": {"agree": 3, "disagree": 0}, "on_each_pair's_order": {"agree": 3, "disagree": 0}, "mean_difference": 0.127, "mean_absolute_difference_as_percent_of_the_mean_size": 7.9, "mean_absolute_difference_in_changes_between_members_as_percent_of_their_mean_size": 15.2}, "HISS against HSE06": {"on_each_member's_sign": {"agree": 3, "disagree": 0}, "on_each_pair's_order": {"agree": 3, "disagree": 0}, "mean_difference": 0.143, "mean_absolute_difference_as_percent_of_the_mean_size": 8.9, "mean_absolute_difference_in_changes_between_members_as_percent_of_their_mean_size": 18.2}, "r²SCAN against HSE06": {"on_each_member's_sign": {"agree": 3, "disagree": 0}, "on_each_pair's_order": {"agree": 3, "disagree": 0}, "mean_difference": -0.0367, "mean_absolute_difference_as_percent_of_the_mean_size": 2.3, "mean_absolute_difference_in_changes_between_members_as_percent_of_their_mean_size": 12.1}}}, {"quantity": "the classical barrier to capturing an electron, in eV, where the level is in the gap and the curves give one under 2.5", "methods_and_checks": ["DFT, in supercells of 120 to 224 sites, with the screened hybrid HSE06, r²SCAN with 1/ε∞ of exact exchange (DD-r²SCAN), the middle-range hybrid HISS and plain r²SCAN. Each has its own band edges and its own curves, along the line between the two charges' minima. A small v is a vacancy. These missed their lab check: half of 16 in HSE06 were 0.12 to 2.3 eV where the measured activation energy is under 0.09, so a high one doesn't show that the real capture is slow."], "members": [{"member": "(+1/0)", "note": "+1 is never the stable charge."}, {"member": "(0/-1)", "note": "Its own record has further notes. HSE06's, DD-r²SCAN's and r²SCAN's rest on an extended curve.", "HSE06": 0.06, "DD-r²SCAN": 0.01, "HISS": 0.0, "r²SCAN": 0.08}, {"member": "(-1/-2)", "note": "Its own record has further notes.", "HSE06": 0.08, "DD-r²SCAN": 0.0, "HISS": 0.0}]}]}